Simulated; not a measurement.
{"formula": "In4AsP3", "space_group": "P-43m", "property": "a dopant's or impurity's charge states, levels and formation energy", "of": {"defect": "Si on P's site"}, "series": ["Guests on P's site in In4AsP3 (P-43m)", "Si on P's site in different crystals"], "results": {"r²SCAN+rVV10": {"method": {"name": "r²SCAN+rVV10 supercell at one k-point, searched from several starting structures in PBEsol, corrected for its size, and set against HSE06's band edges", "program": "VASP 6.6.1 for the supercells and the alignment of the band edges, and our DFT code for the host's permittivities, gap in HSE06 and competing phases, with our own scripts for the search, the relaxations and the size correction", "known_error": "As it's run here, 23 levels of single acceptors were 0.20 eV from measured ones on average, or 48% of their mean depth, and mostly too deep. It gave no value for 1 more, which may be the harder ones. The tests of the method as it's run here weren't blind: the calculation, and our rules for which values count, were refined after results on those cases had been seen, though nothing was fitted to them. With earlier builds and no larger supercell, a blind test missed our pass mark on 15 acceptors, whose depths were 0.20 eV from measured ones on average (75% of the mean depth), and mostly too large. Formation energies were checked only for 8 interstitial 3d metals in Si, and were 0.43 eV (16%) from measured ones on average, and mostly too low.", "formation_energies": "They are VASP's, all raised by 0.01 eV, which is our DFT code's difference from it on single points at a charge of −1, each with its own elements. That is because VASP's PAW files here are lighter."}, "values": {"host_band_gap_in_HSE06_eV": 1.15, "stable_charges": [0, -1], "transition_levels": [{"charges": "0/-1", "above_valence_band_eV": 0.13, "below_conduction_band_eV": 1.02}], "formation_energy_with_fermi_level_at_valence_band_top_eV": {"+1": 1.82, "0": 1.47, "-1": 1.6}, "formation_energy_with_fermi_level_in_mid_gap_eV": 1.03, "growth_for_these_energies": {"favours_the_defect": "most", "chemical_potentials_from_elements_at_0_K_eV": {"Si": 0.0, "P": -0.7}, "in_equilibrium_with": ["elemental In", "elemental Si", "solid InP from the Materials Project"]}, "unpaired_electrons": {"0": 1, "-1": 0}}, "bader_charges": {"method": "Bader's partition of r²SCAN+rVV10's density in our DFT code, on VASP's structures and spins, in units of e. They are usually much smaller than formal charges.", "by_the_cell's_charge": {"0": {"guest": -0.41, "atom_that_it_replaces": -0.96, "nearest_neighbours": [{"element": "In", "count": 4, "mean_charge": 0.77, "in_the_perfect_crystal": 0.93}]}, "−1": {"guest": -0.45, "atom_that_it_replaces": -0.96, "nearest_neighbours": [{"element": "In", "count": 4, "mean_charge": 0.73, "in_the_perfect_crystal": 0.93}]}}}, "second_code": {"method": "Our DFT code repeated the stable states in r²SCAN+rVV10 as single points on VASP's structures and spins, with its own PAW files and its own energies of the elements. It then searched each for a lower electronic state, with the spin free and the atoms held. The structures, the band edges, any change in a larger supercell and any hydrogen-like estimate are taken from the first calculation, so those aren't checked.", "levels_above_valence_band": {"(0/−1)": {"VASP_eV": 0.13, "dft_eV": 0.12, "difference_as_percent_of_the_gap": -0.4}}, "formation_energy_from_the_elements_in_mid_gap": {"VASP_eV": 1.73, "dft_eV": 1.73, "difference_as_percent": 0.3}, "search_by_charge": {"0": "It found no state more than 0.05 eV lower.", "−1": "It found no state more than 0.05 eV lower."}}, "g0w0": {"method": "Our DFT code ran G₀W₀ from r²SCAN, without spin–orbit coupling, on the host's own cell, with a k-mesh of 3×3×3, and on the defect's closed shells, with the supercell's 48 sites and one k-point. A closed shell's quasiparticle gives the level with the atoms held, and our own code corrects that for the cell's size, taking its charge as a point. VASP's energy of the relaxation that follows is added where an electron leaves, and subtracted where one arrives. A level that takes several electrons at once is the mean of its steps. These levels weren't converged in the cell's size or checked against measurements, and a d or f level can depend strongly on the functional from which G₀W₀ starts.", "host's_gap_eV": 1.13, "levels": {"(0/−1)": {"r²SCAN+rVV10's_level_as_percent_of_HSE06's_gap": 11, "G₀W₀'s_level_above_its_valence_band_eV": 0.07, "as_percent_of_its_gap": 7, "steps": [{"from_charge": -1, "to_charge": 0, "G₀W₀'s_level_with_the_atoms_held_eV": -0.06, "r²SCAN+rVV10's_relaxation_energy_eV": 0.13}]}}}}, "HSE06": {"method": {"name": "HSE06 supercell at one k-point, with the atoms relaxed from where r²SCAN+rVV10 left them after a search in PBEsol, and corrected for its size", "program": "Our DFT code, after the semilocal runs in VASP 6.6.1, with our own scripts for the search, the relaxations and the size correction", "known_error": "As it's run here, 22 levels of single acceptors were 0.12 eV from measured ones on average, or 29% of their mean depth. It gave no value for 2 more, which may be the harder ones. The tests of the method as it's run here weren't blind: the calculation, and our rules for which values count, were refined after results on those cases had been seen, though nothing was fitted to them."}, "values": {"host_band_gap_eV": 1.15, "stable_charges": [0, -1], "transition_levels": [{"charges": "0/-1", "above_valence_band_eV": 0.07, "below_conduction_band_eV": 1.07}]}}, "DD-RSH-CAM": {"method": {"name": "DD-RSH-CAM supercell at one k-point, with the atoms relaxed from where r²SCAN+rVV10 left them after a search in PBEsol, and corrected for its size", "program": "Our DFT code, after the semilocal runs in VASP 6.6.1, with our own scripts for the search, the relaxations and the size correction", "known_error": "As it's run here, 20 levels of single acceptors were 0.53 eV from measured ones on average, or 122% of their mean depth, and mostly too deep. We count that as a miss. It gave no value for 4 more, which may be the harder ones. The tests of the method as it's run here weren't blind: the calculation, and our rules for which values count, were refined after results on those cases had been seen, though nothing was fitted to them."}, "values": {"host_band_gap_eV": 1.18, "stable_charges": [0, -1], "transition_levels": [{"charges": "0/-1", "above_valence_band_eV": 0.14, "below_conduction_band_eV": 1.04}]}}}, "agreement": "The functionals r²SCAN+rVV10, HSE06 and DD-RSH-CAM agree that this defect can turn negative (an acceptor level), and that it is stable at a charge of 0 and −1. A level counts here however deep it is, and needn't dope the crystal. The one level that can be compared is (0/−1): r²SCAN+rVV10, HSE06 and DD-RSH-CAM put it 11%, 6% and 12% of the way up their gaps, and differ by 6% of the gap. These results aren't independent: the hybrids start from r²SCAN+rVV10's structures and spins, or from each other's, and try no other charge, and r²SCAN+rVV10 takes HSE06's band edges.", "formation_energy_from_the_elements_in_mid_gap": {"about": "The guest comes from its element at 0 K, and any atom that it replaces returns to its own, so no compound limits their chemical potentials. The Fermi level is in the middle of HSE06's gap, and each method has its own lowest charge there. The elements have r²SCAN's structures and magnetic orders in each method, but for weak moments and moves worth under 0.05 eV, and any change that r²SCAN found in a larger supercell is added in each. Unless it's noted otherwise, the r²SCAN and rev-vdW-DF2 values are VASP's, shifted by our DFT code's difference from it on single points in r²SCAN. The HSE06 value comes from the same code and supercells as its levels, with no dispersion forces. The rev-vdW-DF2 value comes from single points in VASP on r²SCAN's structures and spins, at each charge within 0.5 eV of the lowest in r²SCAN. HSE06's and rev-vdW-DF2's formation energies haven't been checked against measurements.", "r²SCAN+rVV10": {"program": "VASP, shifted towards our DFT code", "charge": -1, "energy_eV": 1.73}, "HSE06": {"program": "our DFT code", "charge": -1, "energy_eV": 1.78, "by_charge_with_fermi_level_at_valence_band_top_eV": {"0": 2.29, "−1": 2.36}}, "rev-vdW-DF2": {"program": "VASP, shifted towards our DFT code", "charge": -1, "energy_eV": 1.53}, "agreement": {"on_the_sign": "they agree", "spread_eV": 0.25, "spread_as_percent_of_the_mean_size": 15}}, "explaining_quantities": {"about": "These are for the first supercell, and the charges that came out stable, except those whose energy is only an estimate. Each functional relaxes from the last one's structure, and stops once it's predicted to gain under 8 meV more (16 in r²SCAN, after its first step), so distances may be a few hundredths of an Å off its own minimum, or still the last one's. One k-point can split bonds that should be equal, by as much as 6% for a soft centre in a narrow gap, and so a splitting of that size doesn't show a real distortion. A guest's move off its site may be false too. Orbitals are Kohn–Sham ones at the supercell's one k-point, which misses the band edges, and count from that functional's own valence-band top with no correction for the cell's charge, so they aren't transition levels. The nearest atoms needn't all be bonded.", "host_band_edges_on_r²SCAN+rVV10's_structure_with_the_mean_potentials_aligned": {"r²SCAN+rVV10": {"valence_band_top_eV": 0.0, "conduction_band_bottom_eV": 0.81}, "HSE06": {"valence_band_top_eV": -0.21, "conduction_band_bottom_eV": 0.93}}, "host_static_permittivity_in_r²SCAN_principal_values": [13.2, 13.2, 13.2], "r²SCAN+rVV10": {"moments_and_shares": "within VASP's atomic spheres", "nearest_atoms_of_the_replaced_atom_Å": {"In": [2.56, 2.56, 2.56, 2.56]}, "by_charge": {"0": {"no_atom_moved_in_this_functional": true, "nearest_atoms_Å": {"In": [2.55, 2.55, 2.59, 2.63]}, "guest_off_its_site_Å": 0.05, "largest_move_of_a_host_atom_Å": 0.1, "the_cell's_moment_μB": 1, "moment_on_the_guest_μB": 0.13, "highest_filled_orbital": {"eV": -0.35, "percent_on_the_guest": 14}, "lowest_empty_orbital": {"eV": -0.07, "percent_on_the_guest": 18}}, "-1": {"no_atom_moved_in_this_functional": true, "nearest_atoms_Å": {"In": [2.54, 2.54, 2.54, 2.54]}, "guest_off_its_site_Å": 0.0, "largest_move_of_a_host_atom_Å": 0.04, "the_cell's_moment_μB": 0, "highest_filled_orbital": {"eV": -0.26, "percent_on_the_guest": 15}, "lowest_empty_orbital": {"eV": 2.18, "percent_on_the_guest": 0}}}}, "HSE06": {"moments_and_shares": "Hirshfeld's and Voronoi's, in our DFT code", "nearest_atoms_of_the_replaced_atom_Å": {"In": [2.56, 2.56, 2.56, 2.56]}, "by_charge": {"0": {"nearest_atoms_Å": {"In": [2.55, 2.56, 2.62, 2.66]}, "guest_off_its_site_Å": 0.07, "largest_move_of_a_host_atom_Å": 0.12, "the_cell's_moment_μB": 1, "moment_on_the_guest_μB": 0.3, "highest_filled_orbital": {"eV": -0.35, "percent_on_the_guest": 20}, "lowest_empty_orbital": {"eV": 0.29, "percent_on_the_guest": 28}}, "-1": {"no_atom_moved_in_this_functional": true, "nearest_atoms_Å": {"In": [2.54, 2.54, 2.54, 2.54]}, "guest_off_its_site_Å": 0.0, "largest_move_of_a_host_atom_Å": 0.04, "the_cell's_moment_μB": 0, "highest_filled_orbital": {"eV": -0.28, "percent_on_the_guest": 21}, "lowest_empty_orbital": {"eV": 2.59, "percent_on_the_guest": 1}}}}, "DD-RSH-CAM": {"moments_and_shares": "Hirshfeld's and Voronoi's, in our DFT code", "nearest_atoms_of_the_replaced_atom_Å": {"In": [2.56, 2.56, 2.56, 2.56]}, "by_charge": {"0": {"nearest_atoms_Å": {"In": [2.56, 2.56, 2.62, 2.66]}, "guest_off_its_site_Å": 0.07, "largest_move_of_a_host_atom_Å": 0.12, "the_cell's_moment_μB": 1, "moment_on_the_guest_μB": 0.3, "highest_filled_orbital": {"eV": -0.32, "percent_on_the_guest": 21}, "lowest_empty_orbital": {"eV": 0.39, "percent_on_the_guest": 28}}, "-1": {"no_atom_moved_in_this_functional": true, "nearest_atoms_Å": {"In": [2.54, 2.54, 2.54, 2.54]}, "guest_off_its_site_Å": 0.0, "largest_move_of_a_host_atom_Å": 0.04, "the_cell's_moment_μB": 0, "highest_filled_orbital": {"eV": -0.26, "percent_on_the_guest": 22}, "lowest_empty_orbital": {"eV": 2.62, "percent_on_the_guest": 1}}}}}, "structure": {"host": {"relaxed_in": "r²SCAN+rVV10", "relaxed_by": "our DFT code", "cell": {"a": 5.934}, "sites": [["In", "4e", 0.2539, 0.2539, 0.2539], ["As", "1a", 0, 0, 0], ["P", "3c", 0, 0.5, 0.5]], "starting_structure": "an ordered model of a disordered alloy, made by putting other elements into a structure from the Materials Project or the Crystallography Open Database and relaxing it with the learned potential PET-OMat"}, "defect_in_r²SCAN+rVV10": {"supercell_vectors_Å": [[-5.934, -5.934, 5.934], [-5.934, 5.934, 5.934], [-5.934, 0.0, -11.868]], "the_16_nearest_atoms_from_the_guest_by_charge_Å": {"0": [["In", -1.47, 1.47, -1.48], ["In", -1.47, -1.45, 1.5], ["In", 1.64, -1.42, -1.42], ["In", 1.66, 1.43, 1.46], ["As", 0.06, -2.93, -2.92], ["As", 0.06, 2.92, 2.93], ["P", -2.93, -2.97, 0.03], ["P", -2.93, 2.99, -0.02], ["P", -2.94, 0.01, -2.98], ["As", 0.05, -2.98, 2.98], ["P", -2.96, -0.01, 3.0], ["As", 0.03, 2.98, -2.99], ["P", 3.04, 2.97, -0.02], ["P", 3.06, -0.01, -2.99], ["P", 3.05, -3.0, 0.0], ["P", 3.06, -0.03, 3.0]], "-1": [["In", 1.5, -1.45, -1.44], ["In", -1.49, -1.46, 1.44], ["In", 1.49, 1.45, 1.45], ["In", -1.49, 1.45, -1.45], ["P", -2.97, -0.03, 2.96], ["P", 2.98, -0.02, -2.97], ["P", 2.98, 2.98, 0.02], ["P", -2.97, 0.01, -2.99], ["As", 0.02, 2.98, 2.98], ["P", 2.98, 0.01, 2.98], ["P", -2.98, 2.98, -0.02], ["As", -0.02, 2.98, -2.98], ["As", 0.03, -2.99, -2.98], ["As", -0.02, -2.99, 2.98], ["P", 2.98, -2.99, -0.02], ["P", -2.98, -2.99, 0.01]]}}}, "notes": {"on all the methods": ["Charges from +1 to −3 were calculated, in a supercell of 48 atoms whose images lie 10.3 Å apart. There, at one mean-value k-point, away from Γ, VASP relaxed 41 defect structures with PBEsol, and then, with r²SCAN+rVV10, the best at each charge that the defect held. A relaxation stops, often at its first step in the second functional, once it is predicted to gain under 4 meV more in the first or 8 meV in the second (16 after its first step), and that gain is counted. One that runs out of steps may have up to 50 meV left. The size correction (after Kumagai and Oba) uses a static permittivity of 13.2. Of the structures in PBEsol, 28 began from random distortions, at charges of +1, 0 and −1. Where PBEsol left other forms near the best there, the lowest few were relaxed in r²SCAN+rVV10 too. That stage found no clearly lower state that is counted.", "With r²SCAN+rVV10, VASP also ran the states that are stable or nearly so in a larger supercell, of 96 atoms whose images lie 14.5 Å apart, but at a charge of 0, a carrier that was held in the first cell didn't stay localised there by our test, which can be too strict. So they all keep the first cell's energies, of which that state's is less sure than usual.", "Only the nearest neighbours are listed, so longer bonds may be left out.", "Every value leaves out spin–orbit coupling, which in r²SCAN+rVV10 narrows the host's gap by 0.05 eV (6%).", "The host was relaxed with its symmetry kept. On a coarser k-mesh that both codes took, VASP's gap with the supercell's PAW files differs from our DFT code's in HSE06 by −0.004 eV (−0.3%), and in DD-RSH-CAM by −0.033 eV (−2.8%).", "DD-RSH-CAM's share of exact exchange comes from the electronic permittivity in r²SCAN, and wasn't made self-consistent. Fitted to the screening in the random-phase approximation on r²SCAN's bands, its inverse range is 1.20 Å⁻¹.", "The search can still miss a lower structure. In 91 settled defects of a random sample, twelve further random starting structures at each charge that they held lowered the least energy at some Fermi level by over 0.1 eV in 11, in r²SCAN's first supercell. The median of those falls was 0.4 eV (17% of the gap), and the largest 1.9 eV. Counting unstable charges too, 27 of 424 states fell by over 0.1 eV. This record's values include no such further random structures.", "These energies are the first supercell's alone, at one k-point. ", "To scale any error here, 0.1 eV is 8.7% of this crystal's gap in HSE06. The tests and other runs of ours that the methods' notes cite mostly used earlier builds of the programs."], "on r²SCAN+rVV10": ["Aligned by the mean electrostatic potential, HSE06's valence-band top lies 0.21 eV below r²SCAN+rVV10's, and its conduction-band bottom 0.12 eV above r²SCAN+rVV10's, whose gap is 0.81 eV with the supercell's settings. Unless it is said below, a deep level stays put while those edges move, so its depth changes by that edge's shift.", "No positive state was found to be stable in the gap (though the crossing (+1/0) lies only 0.35 eV inside the valence band).", "At a charge of −1, it has 4 In at 2.54 Å, where P had 4 In at 2.56 Å. At a charge of 0, with one unpaired electron and 57% of the atoms' spin on one Si, two As and one In, it has 4 In at 2.55 to 2.63 Å, where P had 4 In at 2.56 Å.", "These energies put the crystal 4 meV per atom above its competing phases of other formulas, which is within the functional's error, so it is taken as level with them, which narrows the chemical potentials' range or fixes them.", "At a charge of +1, where it isn't stable, the last carriers may be the band's own, which only so small a cell holds near the defect.", "The chemical potentials rest on energies at 0 K in r²SCAN+rVV10, by our DFT code, of the elements, the host and any competing phases, each relaxed within its symmetry and searched for lower magnetic states in small cells. Those phases were picked from lists of known and predicted crystals by earlier calculations and learned potentials' estimates, so one may have been missed. Unmeasured cells that seem to be only the host with a little of the guest weren't counted."], "on HSE06": ["Our DFT code then relaxed the perfect cell and three of the defect's structures in HSE06, on the same lattice but without dispersion forces. The perfect cell's atoms hardly moved. The valence-band top and the gap of 1.15 eV are HSE06's by our DFT code for the crystal's own cell, whose atoms were relaxed likewise, but on a k-mesh and with its symmetry kept. That hardly changed the gap.", "At each structure's end our DFT code searched for a lower electronic state, with the net spin free. The atoms were held in that search, so it can miss a state that is lower only once they have moved. For the states that count it found none more than 0.03 eV lower.", "As the Fermi level rises through the gap, the defect's charge goes from 0 to −1. (0/−1) lies 0.07 eV above the valence-band top and 1.07 eV below the conduction-band bottom. No positive state was found to be stable in the gap (though the crossing (+1/0) lies only 0.20 eV inside the valence band).", "Counting from the valence-band top, the study from r²SCAN+rVV10's energies, in the same gap, has (0/−1) at 0.13 eV.", "At a charge of −1, it has 4 In at 2.54 Å, where P had 4 In at 2.56 Å. At a charge of 0, with one unpaired electron and 30% of the atoms' spin on one Si, it has 4 In at 2.55 to 2.66 Å, where P had 4 In at 2.56 Å.", "The defect's own relaxation in HSE06 gained 0.02 eV at +1, 0.01 eV at 0 and 0.00 eV at −1."], "on DD-RSH-CAM": ["Our DFT code then relaxed the perfect cell and three of the defect's structures in DD-RSH-CAM, on the same lattice but without dispersion forces. The perfect cell's atoms hardly moved. The valence-band top and the gap of 1.18 eV are DD-RSH-CAM's by our DFT code for the crystal's own cell, whose atoms were relaxed likewise, but on a k-mesh and with its symmetry kept. That hardly changed the gap. DD-RSH-CAM's share of exact exchange falls from 100% at short range to 10% at long range, which is the inverse of the crystal's electronic permittivity, and is half way between at 0.4 Å.", "At each structure's end our DFT code searched for a lower electronic state, with the net spin free. The atoms were held in that search, so it can miss a state that is lower only once they have moved. For the states that count it found none more than 0.03 eV lower.", "As the Fermi level rises through the gap, the defect's charge goes from 0 to −1. (0/−1) lies 0.14 eV above the valence-band top and 1.04 eV below the conduction-band bottom. No positive state was found to be stable in the gap (though the crossing (+1/0) lies only 0.12 eV inside the valence band).", "Counting from the valence-band top, the study from r²SCAN+rVV10's energies, in HSE06's gap of 1.1 eV, has (0/−1) at 0.13 eV. That puts (0/−1) 1.02 eV below HSE06's conduction-band bottom.", "At a charge of −1, it has 4 In at 2.54 Å, where P had 4 In at 2.56 Å. At a charge of 0, with one unpaired electron, it has 4 In at 2.56 to 2.66 Å, where P had 4 In at 2.56 Å.", "The defect's own relaxation in DD-RSH-CAM gained 0.02 eV at +1, 0.01 eV at 0 and 0.00 eV at −1."]}, "run_times": ["HSE06 single point, with a search for lower states, in our DFT code (48 atoms): 139 s on 8 vCPUs (AMD EPYC).", "HSE06 relaxation, with a search for lower states, in our DFT code, 4 runs (48 atoms): 65 to 567 s each on 8 vCPUs (AMD EPYC, Intel Xeon).", "HSE06 band edges of the host in our DFT code (8 atoms): 8 s on 16 vCPUs (AMD EPYC).", "HSE06 relaxation of the host's own cell in our DFT code (8 atoms): 31 s on 8 vCPUs (Intel Xeon).", "HSE06 band edges of the host in our DFT code (8 atoms): 15 s on 8 vCPUs (AMD EPYC).", "DD-RSH-CAM single point, with a search for lower states, in our DFT code (48 atoms): 132 s on 8 vCPUs (AMD EPYC).", "DD-RSH-CAM relaxation, with a search for lower states, in our DFT code, 4 runs (48 atoms): 64 to 763 s each on 8 vCPUs (AMD EPYC, Intel Xeon).", "DD-RSH-CAM band edges of the host in our DFT code (8 atoms): 11 s on 16 vCPUs (AMD EPYC).", "DD-RSH-CAM relaxation of the host's own cell in our DFT code (8 atoms): 18 s on 8 vCPUs (AMD EPYC).", "DD-RSH-CAM band edges of the host in our DFT code (8 atoms): 14 s on 8 vCPUs (AMD EPYC).", "HSE06 single point of a reference in our DFT code, 2 runs (2 to 4 atoms): 7 to 9 s each on 8 vCPUs (AMD EPYC).", "r²SCAN+rVV10 single point, with a search for lower states, in our DFT code, 3 runs (48 atoms): 34 to 49 s each on 8 vCPUs (AMD EPYC).", "r²SCAN+rVV10 single point of a reference in our DFT code, 2 runs (2 to 4 atoms): 3 to 6 s each on 8 vCPUs (AMD EPYC, Intel Xeon).", "G₀W₀ of the host in our DFT code (8 atoms): 25 s on 16 vCPUs (Intel Xeon).", "G₀W₀ of a doped supercell in our DFT code (48 atoms): 202 s on 16 vCPUs (Intel Xeon)."]}